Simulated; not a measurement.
{"formula": "LaPdAs", "space_group": "P6_3/mmc", "property": "Seebeck coefficient against doping and temperature", "of": {"carriers": "holes"}, "method": {"name": "Boltzmann equation at a constant relaxation time, on r²SCAN's bands with spin–orbit coupling", "program": "The DFT code and BoltzTraP2 26.3.1", "known_error": "In our tests on six undoped semimetals at 300 K, it had the wrong sign in four, and missed the measured coefficients by 9 to 177 μV/K. In later tests with the DFT code on ScAs and WSi₂, whose bands overlap by over 1 eV, it had the right signs, and missed their small coefficients by up to 7 μV/K. Our only test on a doped crystal whose bands overlap by over 0.1 eV in r²SCAN was Cu₃SbSe₄, which is really a semiconductor, and there it missed measured coefficients by up to 340 μV/K. Our checks add no k-points between the lines that a note describes, so a value can occasionally be off by several times what they show, above all where many bands cross near an edge, as in a supercell."}, "notes": ["Each mass is that of one parabolic band with as many holes and the same conductivity or Seebeck coefficient. Those are of the holes alone, and count the undoped crystal's own among them.", "The values without an axis are for grains of all orientations side by side.", "While one sign of carrier conducts, the coefficient depends on how the relaxation time changes with energy, and not on its length. The second set of values has scattering in proportion to the density of states, which in doped crystals missed measurements by more, nearly always falling short, and sometimes had the wrong sign. Among undoped semimetals it had the measured sign in CoSi, NbP, NbAs, TaAs and ScAs, but on r²SCAN's bands not in Fe₂VAl.", "Doping only moves the Fermi level in the static crystal's bands, which is crude at 10²¹ per cm³. Phonon drag and polarons are left out, and whether the crystal can be so doped or so heated isn't calculated."], "caution": "Some of these results are doubtful; see the notes after them.", "values": {"net_doping_per_cm3": [1e+18, 1e+19, 1e+20, 1e+21], "seebeck_coefficient_microvolt_per_K": {"300 K": [-8, -7, 2, 15], "600 K": [-1, 1, 12, 31], "900 K": [7, 8, 17, 44]}, "seebeck_coefficient_with_scattering_by_density_of_states_microvolt_per_K": {"300 K": [87, 87, 83, -2], "600 K": [85, 84, 73, -2], "900 K": [68, 67, 60, 2]}, "seebeck_coefficient_by_axis_microvolt_per_K": {"a": {"300 K": [-8, -7, 2, 16], "600 K": [6, 7, 17, 32], "900 K": [21, 21, 28, 46]}, "c": {"300 K": [-8, -7, 6, -2], "600 K": [-60, -58, -32, 12], "900 K": [-97, -95, -76, 20]}}, "conductivity_over_relaxation_time_1e18_per_ohm_m_s": {"300 K": [24, 24, 24, 66], "600 K": [29, 29, 30, 65], "900 K": [37, 37, 37, 64]}, "conductivity_over_relaxation_time_by_axis_1e18_per_ohm_m_s": {"a": {"300 K": [34, 34, 33, 92], "600 K": [39, 39, 40, 90], "900 K": [49, 49, 50, 89]}, "c": {"300 K": [6.3, 6.3, 6.3, 15], "600 K": [8.8, 8.8, 8.7, 15], "900 K": [13, 13, 12, 15]}}, "undoped_seebeck_coefficient_microvolt_per_K": {"300 K": -8, "600 K": -1, "900 K": 7}, "undoped_seebeck_coefficient_with_scattering_by_density_of_states_microvolt_per_K": {"300 K": 87, "600 K": 85, "900 K": 68}, "undoped_seebeck_coefficient_by_axis_microvolt_per_K": {"a": {"300 K": -8, "600 K": 6, "900 K": 21}, "c": {"300 K": -9, "600 K": -61, "900 K": -97}}, "undoped_conductivity_over_relaxation_time_1e18_per_ohm_m_s": {"300 K": 24, "600 K": 29, "900 K": 37}, "undoped_conductivity_over_relaxation_time_by_axis_1e18_per_ohm_m_s": {"a": {"300 K": 34, "600 K": 39, "900 K": 49}, "c": {"300 K": 6.3, "600 K": 8.8, "900 K": 13}}, "undoped_carriers_of_each_sign_per_cm3": {"300 K": 1.7e+20, "600 K": 2.4e+20, "900 K": 3.4e+20}, "fermi_level_below_the_valence_band_top_eV": {"300 K": [0.28, 0.29, 0.31, 0.66], "600 K": [0.32, 0.33, 0.34, 0.66], "900 K": [0.37, 0.38, 0.39, 0.65]}, "conductivity_mass_in_electron_masses": {"300 K": [0.27, 0.27, 0.28, 0.43], "600 K": [0.3, 0.3, 0.3, 0.43], "900 K": [0.33, 0.33, 0.34, 0.45]}, "seebeck_mass_in_electron_masses": {"300 K": [0.45, 0.45, 0.45, 0.5], "600 K": [0.46, 0.46, 0.47, 0.52], "900 K": [0.48, 0.48, 0.49, 0.53]}, "highest_power_factor_over_relaxation_time_1e10_W_per_m_K2_s": {"300 K": 2.3, "600 K": 7.2, "900 K": 13}, "doping_at_that_power_factor_per_cm3": {"300 K": 4e+20, "600 K": 6e+20, "900 K": 9e+20}, "seebeck_coefficient_at_that_power_factor_microvolt_per_K": {"300 K": 25, "600 K": 39, "900 K": 45}, "overlap_of_these_bands_eV": 0.34}, "structure": {"cell": {"a": 4.407, "c": 8.007}, "sites": [["La", "2a", 0, 0, 0], ["Pd", "2c", "1/3", "2/3", 0.25], ["As", "2d", "1/3", "2/3", 0.75]], "relaxed_in": "r²SCAN", "starting_structure": "a calculated one from the Materials Project"}, "ground_state": {"method": "r²SCAN", "program": "dft", "energy_above_hull_meV_per_atom": 0, "magnetic_order": "none"}, "notes_on_the_results": {"notes": ["The undoped crystal's own electrons and holes change the coefficient by 10 μV/K or more up to 10²⁰ per cm³ at 300 K, up to 10²⁰ at 600 K and up to 10²⁰ at 900 K, and the second set's often at heavier doping and lower temperature too. Those values, of which some even have their sign reversed, hang on the overlap, and on giving electrons and holes the same relaxation time. r²SCAN can close a real gap. HSE06 gives these bands no gap.", "The bands have an overlap of 0.34 eV, against an overlap of 0.33 eV without spin–orbit coupling. A narrow gap or an overlap can change much with the method, and these results with it. r²SCAN puts empty f bands too low and filled ones too high, so these results would be unreliable if the narrow f bands of La lay near a band edge, which this calculation doesn't tell.", "Within 0.3 eV of their top, the valence bands have maxima at Γ (one valley).", "The sums count the calculated bands' states within 1.2 eV of the band edges, with BoltzTraP2's limit on the Fermi function's argument (fd._FD_XMAX) set to 60. For the second set, our script finds the mean squared velocity at each energy in bins of 0.005 meV, on up to eight randomly shifted k-meshes.", "BoltzTraP2 interpolated the bands from 2,741 k-points that symmetry leaves distinct, and misses further points near the edges by about 1 meV. The crystal's lattice planes lie up to 8.0 Å apart, so each k-point near a band edge was put on a line of 20 across the zone, at right angles to those planes. As a check, the sums were repeated with lines of half as many, and with a Fourier series that is smoother from one line to the next, and on a coarser mesh of the interpolated bands, each time with other random shifts. That changes the given tables of Seebeck coefficients and conductivities by 3% or less, with a coefficient's size taken as at least 86 μV/K and at most 500.", "If the real crystal has a gap, even HSE06 may leave it too narrow or closed, since the structure was relaxed without one, which can move the bonds that set it.", "The undoped values hang on the overlap, and the coefficient above all on the assumption that electrons and holes have the same relaxation time. At 300 and 600 K the two sets disagree even in its sign, so the bands alone don't settle it.", "The highest power factor is sought among the dopings of 10¹⁷ to 10²¹ per cm³ that give the coefficient the carriers' own sign, and leave the Fermi level within 0.5 eV of the overlap. At 300, 600 and 900 K its coefficient is under 100 μV/K in size, so the carriers' own conduction of heat would leave a poor thermoelectric."]}, "run_times": {"this_property": ["r²SCAN+SOC single point with band energies, 4 runs (6 atoms, 500 k-points): from 12 s (bands at 36 k-points) to 29 s (bands at 246 k-points) on 16 vCPUs (AMD EPYC), summing to 94 s.", "r²SCAN+SOC single point with band energies, 9 runs (6 atoms, 500 k-points): from 83 s to 4.2 min (both of those: bands at 238 k-points) on 4 vCPUs (Intel Xeon), summing to 24 min.", "BoltzTraP2, band interpolation and Boltzmann transport, 4 runs (6 atoms, 8 bands): from 88 s to 2.9 min (both of those: 2,741 irreducible k-points) on 4 vCPUs (AMD EPYC), summing to 9.5 min.", "BoltzTraP2, band interpolation and search for valleys (6 atoms, 8 bands, 607 irreducible k-points): 26 s on 4 vCPUs (AMD EPYC).", "Together these used 2.7 vCPU-hours."]}}